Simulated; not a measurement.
{"formula": "PbHg2CdF8", "space_group": "I-4m2", "property": "effective masses", "method": {"name": "r²SCAN without spin–orbit coupling or phonons, as the bare bands' conductivity masses, averaged over each edge's carriers at 300 K", "program": "The DFT code and BoltzTraP2 26.3.1", "known_error": "We have no test on bands as narrow as its holes', whose masses depend strongly on the functional, and whose real carriers often hop as small polarons, while in our tests the electrons' masses of 12 semiconductors were 8% off HSE06's."}, "notes": ["A carrier's mass is the harmonic mean over directions.", "The distance to the next band is the least at one k-point, among the states within 0.1 eV of the edge.", "Values are capped at 50 mₑ. A heavier mass is only rough, and the interpolation's noise can make it far too light.", "Coordinates of k are in the reciprocal axes of the conventional cell.", "The remaining notes are on the crystal's structure and ground state.", "Without spin–orbit coupling, the gap in r²SCAN of a halide of Tl or Pb is typically about 10% too narrow."], "values": {"electron_mass_mₑ": 1.9, "electron_masses_by_direction_mₑ": {"in the ab plane": 1.8, "along c": 1.9}, "electron_density_of_states_mass_mₑ": 1.9, "effective_density_of_conduction_states_at_300_K_per_cm3": 6.8e+19, "conduction_bottom_at": "Γ", "distance_to_the_next_conduction_band_eV": 1.91, "hole_mass_mₑ": 3.6, "hole_masses_by_direction_mₑ": {"in the ab plane": 2.4, "along c": "over 50"}, "hole_density_of_states_mass_mₑ": 6.4, "effective_density_of_valence_states_at_300_K_per_cm3": 4e+20, "valence_top_at": "zone-boundary point k = (0.5, 0.5, 0.5)", "distance_to_the_next_valence_band_eV": 1.17}, "structure": {"cell": {"a": 5.59, "c": 11.202}, "sites": [["Pb", "2a", 0, 0, 0], ["Hg", "2b", 0, 0, 0.5], ["Hg", "2c", 0, 0.5, 0.25], ["Cd", "2d", 0, 0.5, 0.75], ["F", "16j", 0.2396, 0.2481, 0.63]], "relaxed_in": "r²SCAN", "starting_structure": "a calculated one from the Alexandria database"}, "ground_state": {"method": "r²SCAN", "program": "dft", "energy_above_hull_meV_per_atom": 7, "magnetic_order": "none"}, "notes_on_the_results": {"notes": ["Holes, whose edge lies at the zone-boundary point k = (0.5, 0.5, 0.5): 2.43 mₑ in the ab plane and 52 along c, with a harmonic mean of 3.56. Their density-of-states mass, with all bands and valleys, is 6.36 mₑ. At the edge's own wavevector, the next band lies 1.32 eV lower. Among the states within 0.1 eV of the edge, that vertical distance falls to about 1.17 eV."]}, "run_times": {"this_property": ["r²SCAN single point with band energies (12 atoms, 75 k-points, bands at 38 k-points): 20 s on 4 vCPUs (Intel Xeon).", "r²SCAN single point with band energies, 4 runs (12 atoms, 75 k-points): from 11 s (bands at 131 k-points) to 60 s (bands at 320 k-points) on 16 vCPUs (Intel Xeon), summing to 2.1 min.", "BoltzTraP2, band interpolation and Boltzmann transport (12 atoms, 2 bands, 340 irreducible k-points): 3 s on 4 vCPUs (Intel Xeon).", "Together these used 35 vCPU-minutes."]}}